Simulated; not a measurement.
{"formula": "CdO", "space_group": "I4/mcm", "property": "lattice thermal conductivity", "of": {"temperature_K": 600}, "method": {"name": "the phonons' Boltzmann equation with three-phonon, four-phonon and isotope scattering, and wave-like tunnelling between branches, on forces from r²SCAN", "program": "The DFT code, phono3py 4.13 and FourPhonon 1.3, with our own scripts for the force constants", "known_error": "In our tests near 300 K, some in PBEsol, crystals that were too anharmonic for this method or had imaginary modes came out at 0.3 to 4 times the measured value."}, "notes": ["Wavevectors q are in the reciprocal axes of the conventional cell. After ≡ comes the shortest equivalent one.", "The remaining notes are on the crystal's structure and ground state.", "The gap of an oxide of Zn, Cd, In or tetravalent Sn in r²SCAN is often half the real one."], "caution": "Some of these results are doubtful; see the notes after them.", "values": {"conductivity_W_per_m_K": null}, "structure": {"cell": {"a": 7.647, "c": 4.698}, "sites": [["Cd", "8h", 0.1504, 0.6504, 0], ["O", "8h", 0.3531, 0.8531, 0]], "relaxed_in": "r²SCAN", "starting_structure": "a calculated one from the Alexandria database"}, "ground_state": {"method": "r²SCAN", "program": "dft", "energy_above_hull_meV_per_atom": 110, "magnetic_order": "none"}, "notes_on_the_results": {"notes": ["The conductivity isn't settled, since in displacements as large as thermal motion's at 600 K the cubic forces are 31.1% of the harmonic ones, and we trust force constants of the lattice at rest only up to 30%. The fitted force constants give no imaginary phonon.", "Its phonons' widths are on average 9.9% of their frequencies, where we trust this perturbation theory only up to 8%. The solution itself came to 3.69 W/(m K), as a mean over directions. That and the figures below may be far off, and count as no values. In our tests, crystals that were too anharmonic mostly came out at 0.4 to 0.9 times their measured conductivities, but CuI at 4 times. The force constants were fitted to the forces in 90 randomly displaced supercells, without the long-range forces of Born charges, for which the crystal's gap in r²SCAN is too narrow.", "By direction, the solution came to 3.11 W/(m K) in the plane of a and b, and 4.84 along c.", "The heat capacity is 2.33 MJ/(m³ K). In displacements as large as classical thermal motion's, the cubic forces are 31% of the harmonic ones. The strongest bonds set that figure, which says little of a loosely held atom. Over all the modes, most of which carry little heat, the phonons' widths are on average 9.9% of their frequencies. Four-phonon collisions make 21% of the scattering of those that carry the heat.", "Half of the heat is carried by phonons below 38 cm⁻¹, and nine tenths below 134, in a spectrum that reaches 519. Half is carried by free paths of over 24 nm, in modes that hold 0.77% of the heat capacity. Half is carried by phonons that are faster than 2.2 km/s, and half by those that live longer than 10.0 ps. These medians follow whichever modes still carry the heat, so more scattering can raise them.", "By frequency, in steps of 20 cm⁻¹ from zero, the shares of the heat are 24, 30, 18, 9, 4, 3, 3, 2, 1 and 1%, with 4% above 200. By branch, counted from the lowest at each wavevector, the first 6 carry 28, 37, 12, 6, 1 and 1%, and the other 18 together 14%.", "These are the 8 modes with the largest shares of the heat on this mesh of 1,274 wavevectors, each with its number of equivalent wavevectors, its frequency, speed and lifetime, and their joint share: branch 2 at q = (1/7, 0, 0), ×4, 15 cm⁻¹, 2.4 km/s, 270 ps, 8.5%; branch 2 at q = (1/7, 0, 1/13), ×8, 19 cm⁻¹, 2.3 km/s, 100 ps, 4.8%; branch 2 at q = (1/7, 1/7, 0), ×4, 21 cm⁻¹, 2.4 km/s, 150 ps, 3.8%; branch 1 at q = (0, 0, 1/13), ×2, 13 cm⁻¹, 2.3 km/s, 230 ps, 2.9%; branch 2 at q = (0, 0, 1/13), ×2, 13 cm⁻¹, 2.3 km/s, 230 ps, 2.9%; branch 2 at q = (2/7, 1/7, 0), ×8, 33 cm⁻¹, 2.3 km/s, 74 ps, 2.6%; branch 3 at q = (1/7, 0, 0), ×4, 26 cm⁻¹, 4.1 km/s, 26 ps, 2.6%; branch 3 at q = (1/7, 0, 1/13), ×8, 39 cm⁻¹, 4.7 km/s, 11 ps, 2.3%. The modes nearest Γ also stand for the longer waves that the mesh misses, so their shares, and those of the lowest frequencies, depend on the mesh. The four-phonon rates are sampled at random, so the lifetime and share of a mode that is scattered mostly that way can be far off.", "It would be 33% higher without four-phonon scattering, the same with one isotope of each element, and 3% lower by relaxation times, which treat every collision as resisting the flow. Tunnelling between modes gives 9% of it, or 0.32 W/(m K), which is left out of the shares of the heat above. Our own correction for the longest sound waves, which phono3py's mesh samples poorly, gives 12% of the conductivity. In grains of 100 nm, whose walls scatter every phonon, it is 2.47 W/(m K), or 67% as much. That includes 0.32 W/(m K) of tunnelling, which was calculated again with the walls' scattering added to the modes' widths. Of the heat in those grains, tunnelling aside, half is carried below 53 cm⁻¹ and nine tenths below 162, and the lowest three branches carry 66%. With tunnelling, the conductivity within such a grain is 1.94 W/(m K) along a, 1.94 along b and 3.53 along c. Tunnelling isn't calculated again for the mean values without four-phonon scattering and with one isotope of each element, but is held at 0.32 W/(m K).", "By the fitted force constants, the lowest optical mode at Γ is 47 cm⁻¹, moving the atoms mostly perpendicular to c, with 96% of its kinetic energy on Cd; and the lowest mode of the waves that double the cell, at the zone-boundary point q = (0, 0, 1) ≡ (1, 0, 0), is 16 cm⁻¹, moving the atoms mostly perpendicular to c, with 90% of its kinetic energy on Cd. Under 40 cm⁻¹ the fit can be off by tens of cm⁻¹, and can hide a weak instability. A mode can be low because its atoms are heavy, so these shares needn't show which atom is held most loosely.", "At 600 K its phonons are strongly damped. Heat then also shifts their frequencies, which is left out, and can change the value by a third or more.", "A separate calculation of its harmonic spectrum, by frozen waves, found no imaginary mode at its own wavevectors.", "The remaining notes are on the crystal's structure and ground state.", "The crystal lies 110 meV per atom above another structure of this formula, a measured one (COD 9006671) in space group Fm-3m."]}, "run_times": {"this_property": ["Drawing of randomly displaced supercells: 1 s on 4 vCPUs (AMD EPYC).", "r²SCAN single point, 94 runs: from 8 s (24 atoms, 45 k-points) to 68 s (40 atoms, 50 k-points) on 16 vCPUs, summing to 37 min.", "phono3py and FourPhonon, phonon Boltzmann transport with three-phonon scattering and randomly sampled four-phonon processes, after a fit of force constants to given forces (8 atoms, 1,274 three-phonon q-points): 5.3 min on 16 vCPUs (AMD EPYC).", "Together these used 11 vCPU-hours."]}}